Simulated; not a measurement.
{"formula": "PrCuSb2", "space_group": "P4/nmm", "property": "surface energy and work function", "of": {"face": "(0 0 1)", "termination": "half a plane of Sb, with Pr at 2.58 Å beneath it as cut"}, "method": {"name": "r²SCAN on a slab", "program": "our DFT code", "known_error": "In our r²SCAN tests, work functions were 0.2 eV too low on average and up to 0.7 (37 faces of 16 crystals), and five elements' mean surface energies within 21% of measurement; compounds' are untested."}, "notes": ["The surface stress is rough: in our test on one face of a metal, it went from 0.8 to 1.9 N/m with the mesh and the thickness.", "The cut leaves half of one plane on each side, and a face that ends in a whole plane can have very different values.", "The cut breaks 21.3 Pr–Sb (3.37 Å) and 10.6 Sb–Sb (3.07 Å) bonds per nm², for the two new faces together.", "The slab is bare and stoichiometric. A learned potential (PET-OMat) chose its cut and starting positions, from which r²SCAN relaxed it. A reconstruction may have been missed, and no other thickness was tried.", "The values leave out spin–orbit coupling.", "The remaining notes are on the crystal's structure and ground state.", "Pr is calculated as trivalent, with its 4f electrons held in the core, so their moment and levels are left out. Its PAW file is pslibrary's, regenerated with an added f projector that was set by agreement with VASP.", "The ground state's values with spin–orbit coupling are our DFT code's without it, plus the changes that VASP finds in r²SCAN, since our DFT code can't add it with our PAW files that hold 4f electrons in the core."], "values": {"surface_energy_J_per_m2": 0.81, "work_function_eV": 4.87, "tensile_surface_stress_averaged_over_directions_N_per_m": 0.1, "outer_atoms_move_out_from_slab_middle_A": {"Sb": {"least": -0.21, "greatest": 0.12}}}, "structure": {"origin_choice": 2, "cell": {"a": 4.337, "c": 10.41}, "sites": [["Pr", "2c", 0.25, 0.25, 0.2525], ["Cu", "2a", 0.75, 0.25, 0], ["Sb", "2b", 0.75, 0.25, 0.5], ["Sb", "2c", 0.25, 0.25, 0.8532]], "relaxed_in": "r²SCAN", "starting_structure": "a calculated one from the Materials Project", "slab": {"atoms": 32, "thickness_A": 20.8, "surface_cell": {"a": 4.34, "b": 8.67, "gamma": 90.0}}}, "ground_state": {"method": "r²SCAN", "program": "our DFT code", "energy_above_hull_meV_per_atom": 0, "magnetic_order_without_4f_moments": "none"}, "notes_on_the_results": {"notes": ["Another cut of this face gives 1.06 J/m², as the mean of its two sides."]}, "run_times": {"this_property": ["The learned potential PET-OMat, first guess at the structure, which DFT may not use (8 atoms): 11 s on 4 vCPUs (AMD EPYC).", "The learned potential PET-OMat, screening and relaxations of candidate slabs, 3 runs (at most 112 atoms): from 35 s (1 face) to 3.0 min (12 faces) on 16 vCPUs (AMD EPYC), summing to 4.2 min.", "Our DFT code, r²SCAN relaxation in a fixed cell, 4 runs (cell with vacuum): from 24 s (16 atoms, 81 k-points, 5 steps) to 54 s (32 atoms, 45 k-points, 5 steps) on 16 vCPUs (AMD EPYC), summing to 2.9 min.", "Our DFT code, r²SCAN single point, 5 runs: from 23 s (16 atoms, 169 k-points, cell with vacuum) to 58 s (32 atoms, 91 k-points, cell with vacuum) on 16 vCPUs (AMD EPYC), summing to 3.0 min.", "Our DFT code, r²SCAN single point, 3 runs (8 atoms): from 24 s (1,183 k-points) to 71 s (1,105 k-points) on 4 vCPUs (AMD EPYC), summing to 2.5 min.", "Together these used 2.9 vCPU-hours.", "These runs were for 4 cuts of its faces together."]}}